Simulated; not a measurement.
{"material": "amorphous Mg₇₀Ag₁₅Cu₁₅", "nominal_atomic_percent": {"Ag": 15.0, "Cu": 15.0, "Mg": 70.0}, "how_its_cells_were_made": "The learned potential PET-MAD-S 1.6 cooled 6 melts of about 100 atoms (starting temperature 1300 to 1400 K) at 14 to 16 K/ps, with its pressure corrected to DFT's, to 45% of their starting temperature, and then to 300 K in a few ps. VASP, in r²SCAN at one k-point, without spin, then relaxed each glass's atoms and volume at 0 K. So fast a quench leaves more disorder than a real glass has, and the composition may really crystallise or unmix.", "cell": "Number 5 of 6. One cell's values scatter about the glass's.", "atoms_in_the_cell": {"Ag": 15, "Cu": 15, "Mg": 70}, "structure": {"method": "A learned potential's quench, relaxed in r²SCAN by VASP.", "cubic_cell_side_angstrom": 12.444, "positions_angstrom": {"Ag": [[3.09, 7.42, 8.85], [1.56, 8.35, 3.43], [1.18, 10.83, 0.05], [0.47, 0.14, 4.07], [5.39, 11.43, 10.34], [2.21, 9.97, 7.82], [10.76, 4.52, 8.64], [8.89, 11.62, 2.89], [10.01, 8.7, 10.97], [5.7, 4.46, 2.64], [3.07, 5.23, 6.63], [9.29, 3.77, 1.48], [11.32, 7.41, 3.01], [7.66, 7.89, 0.08], [6.88, 11.36, 7.87]], "Cu": [[11.49, 6.51, 10.39], [7.62, 2.47, 6.8], [0.11, 1.23, 11.54], [8.7, 2.62, 8.93], [1.91, 3.69, 2.17], [5.56, 0.99, 6.25], [9.99, 9.45, 6.48], [5.65, 2.15, 4.13], [11.15, 5.44, 6.17], [7.41, 2.43, 11.25], [5.86, 8.66, 5.8], [9.96, 9.52, 4.05], [2.07, 2.81, 12.24], [9.01, 0.52, 7.51], [12.17, 10.4, 7.26]], "Mg": [[7.38, 9.58, 10.3], [8.14, 11.02, 0.35], [5.49, 6.52, 7.68], [3.23, 0.76, 4.51], [10.38, 6.17, 0.34], [7.31, 2.02, 1.98], [12.08, 10.46, 2.57], [0.74, 11.69, 9.69], [0.89, 0.45, 6.87], [2.76, 11.15, 2.29], [4.39, 9.08, 3.53], [7.96, 3.86, 4.34], [3.36, 6.26, 3.2], [4.65, 2.7, 11.19], [3.69, 12.2, 8.39], [5.13, 7.14, 10.85], [4.97, 9.36, 8.34], [3.49, 3.7, 4.32], [10.47, 1.52, 3.12], [10.43, 7.36, 8.06], [3.34, 4.67, 9.34], [5.28, 9.95, 0.38], [0.62, 3.56, 7.27], [11.08, 1.5, 9.27], [0.15, 8.87, 9.52], [3.14, 7.92, 6.03], [5.64, 3.88, 6.33], [0.73, 6.31, 8.03], [6.04, 0.47, 12.39], [4.68, 10.98, 5.84], [7.84, 10.49, 5.45], [12.11, 8.3, 5.6], [7.29, 9.11, 2.95], [1.9, 1.94, 9.64], [8.4, 6.55, 10.12], [9.78, 8.98, 1.46], [8.32, 0.18, 10.17], [5.53, 7.06, 1.46], [3.61, 4.94, 0.45], [9.63, 3.86, 11.05], [1.7, 6.64, 11.08], [7.77, 8.43, 7.56], [12.33, 8.45, 0.12], [8.28, 6.24, 2.41], [1.69, 10.49, 5.17], [11.96, 3.31, 0.93], [6.09, 6.42, 4.62], [0.23, 4.08, 10.61], [11.04, 11.24, 11.77], [7.94, 0.87, 4.9], [3.01, 9.71, 10.59], [3.09, 0.15, 11.79], [6.59, 4.27, 9.46], [1.05, 0.97, 1.56], [9.18, 7.24, 5.11], [10.0, 10.68, 8.73], [3.37, 2.37, 7.09], [10.66, 11.82, 5.49], [4.09, 2.09, 1.77], [6.93, 4.77, 0.04], [8.43, 5.07, 7.19], [2.78, 8.33, 0.89], [0.6, 2.75, 4.31], [6.11, 1.49, 8.79], [5.84, 11.98, 3.02], [9.74, 1.29, 0.15], [10.81, 4.74, 3.58], [10.28, 2.68, 6.36], [0.97, 5.73, 4.8], [0.82, 5.97, 1.59]]}}, "density": {"method": "The volume that VASP's r²SCAN gave after the learned potential's quench.", "known_error": "Against 31 measured amorphous metals it was 3% high on average, and its root-mean-square error in a change was 9%.", "g_per_cm3": 3.68}, "resistivity": {"method": "Calculated by the Kubo–Greenwood formula, in r²SCAN without spin, by our plane-wave PAW DFT code, at 500 eV on a shifted 3×3×3 mesh. The formula's delta function is broadened to a half-width of 0.1 eV at 1/e of its height. The conductivity is averaged over the axes. The structure is VASP's relaxed one, with no thermal motion, so the temperature enters only by the Fermi function. Spin–orbit coupling, localisation beyond the cell, and a real sample's impurities, voids and surfaces are left out.", "known_error": "It narrowly missed our bar on 93 measured amorphous metals with under 40% of Mn, Fe and Co. It was about 10% low on average, and the root-mean-square error of the logarithm was 26% (32% among films), against 53% for one constant. By a split made afterwards, the 71 that are based on transition metals give 21% against 28%, with 83% of clearly different pairs in the right order, where our bar is 85%. All ten that measure over 300 µΩ cm came out at 0.4 to 0.7 of that. Only one of the 93 held nitrogen, and none was a boride or phosphide of an early transition metal.", "cautions": ["Some of these results are doubtful; see the notes after them."], "at_300_k_microohm_cm": 71.0, "at_other_broadenings_microohm_cm": {"0.05 eV": 104.0, "0.2 eV": 74.5, "0.4 eV": 77.3}, "notes_on_the_results": {"cautions": ["Halving or doubling the broadening changes it by over a fifth, so it isn't converged.", "Among the 16 checked alloys that were calculated at under 100 µΩ cm, one constant did nearly as well as this method (27% against 24%), and so good a conductor can need a larger cell."]}}, "density_of_states": {"method": "Our sums over the same levels, in r²SCAN without spin, by our plane-wave PAW DFT code, each broadened by exp(−x²/s²) with s = 0.15 eV, and counting both spins.", "known_error": "It wasn't checked against measurements. A measured Sommerfeld coefficient is larger than the bare one, by the electrons' coupling to vibrations and spins.", "at_the_fermi_level_per_ev_and_atom": 0.25}, "run_times": ["r²SCAN ground state and Kubo–Greenwood sums in our DFT code (100 atoms): 222 s on 16 vCPUs (AMD EPYC)."]}